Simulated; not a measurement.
{"formula": "K3Mg2VF9", "space_group": "P-3m1", "property": "magnetic ordering temperature, exchange couplings and magnons", "method": {"name": "r²SCAN+U (U = 1 eV on V) fit to collinear orders' energies, with a classical Monte Carlo", "program": "The DFT code and UppASD 6.0.2", "known_error": "On oxides and fluorides with a U it was mostly too low, and came within a quarter of the measured ordering temperature for 7 of 9 in our first test but only 1 of 11 in a second, where it gave 0.1 to 2 times the measured one, and it was far too high for a ferromagnetic iodide."}, "notes": ["These values belong to the calculated collinear order, which may well not be the real one, and another order would have others.", "The couplings are from the energies of collinear orders, with the relaxed crystal held. 6 runs were made, in cells of up to 30 atoms. The k-meshes have 24 to 36 points.", "The model leaves out anisotropy, which can hold a collinear order against a small gain.", "The Curie–Weiss temperature is much rougher than an ordering temperature, and can have the wrong sign where couplings compete.", "A coupling's neighbours are the number of such pairs that an atom of its first site has, on average.", "With the same couplings, quantum spins S would have mean-field and Curie–Weiss temperatures (S + 1)/S times as large as these classical ones.", "With a U the couplings and magnons may still be too strong. Classical spins order too low, which can hide that in the temperature.", "The remaining notes are on the crystal's structure and ground state.", "In our tests on five chlorides and bromides, the gap in r²SCAN with a U was up to 1.5 eV too narrow. We have tested no fluoride, whose gap may be several eV too narrow.", "r²SCAN+U can choose the wrong magnetic order, or give one to a crystal that really has none."], "caution": "Some of these results are doubtful; see the notes after them.", "values": {"curie_temperature_K": null, "mean_field_temperature_K": null, "curie_weiss_temperature_K": -0.45, "model_keeps_the_order": false, "magnon_bandwidth_meV": null, "mean_spins_with_what_they_induce_μB": {"V": 3.0}, "chief_couplings": [{"pair": "V–V", "distance_Å": 5.7, "neighbours": 6, "J_meV": -0.02}, {"pair": "V–V", "distance_Å": 6.99, "neighbours": 2, "J_meV": 0.0}, {"pair": "V–V", "distance_Å": 9.01, "neighbours": 12, "J_meV": 0.0}]}, "structure": {"cell": {"a": 5.696, "c": 6.987}, "sites": [["K", "1a", 0, 0, 0], ["K", "2d", "1/3", "2/3", 0.3359], ["Mg", "2d", "1/3", "2/3", 0.8396], ["V", "1b", 0, 0, 0.5], ["F", "3e", 0.5, 0, 0], ["F", "6i", 0.1708, 0.8292, 0.6731]], "relaxed_in": "r²SCAN+U (U = 1 eV on V)", "starting_structure": "a calculated one from the Alexandria database"}, "ground_state": {"method": "r²SCAN+U", "program": "dft", "energy_above_hull_meV_per_atom": 0, "magnetic_order": "ferromagnetic", "kind_of_order_is_decided_in_this_method": false}, "notes_on_the_results": {"notes": ["They are fitted to E = −Σ J e·e over pairs of unit vectors, so a positive J favours parallel spins. There are 3 couplings, out to 9.0 Å, which take in those of longer bonds. They have as many terms as there are energies, so nothing tests the fit. One of the orders lies 0.08 meV per spin below the calculated order.", "All of one atom's couplings add up to: V −0.12 meV.", "Cooled in UppASD, the model ends in a spiral with a period of about 7.3 Å, 0.09 meV per spin below this order. In that state the V–V pairs at 5.70 Å that are parallel in this order have a mean cosine of −0.50, and the V–V pairs at 6.99 Å that are parallel in this order have a mean cosine of −1.00.", "In a classical Monte Carlo (UppASD) the cooled state orders at 0.12 K, against 0.24 K in mean field. Since that state isn't the collinear order that was calculated, neither of its temperatures is given as a value.", "The remaining notes are on the crystal's structure and ground state.", "The magnetic order is undecided, since the lowest states are too close to rank with confidence.", "The gap depends on the order: in r²SCAN+U and on the same k-points, another state, with opposed spins and no net moment, has a gap that is 0.09 eV wider."]}, "run_times": {"this_property": ["r²SCAN+U single point, 4 runs (30 atoms, 24 k-points, spin-polarised): 11 to 16 s each on 16 vCPUs (Intel Xeon), summing to 55 s.", "r²SCAN+U single point, 2 runs (30 atoms, 36 k-points, spin-polarised): 18 to 19 s each on 4 vCPUs (Intel Xeon).", "UppASD, classical Heisenberg Monte Carlo temperature scan with the model's ground state (1 spin and 10 couplings per cell, supercells of some thousands of spins): 18 s on 16 vCPUs (Intel Xeon).", "Together these used 22 vCPU-minutes."]}}